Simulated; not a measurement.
{"formula": "HfZrO4", "space_group": "I4_1md", "property": "orbital make-up of the electronic states", "method": {"name": "r²SCAN, with Löwdin's projections of the states", "program": "our DFT code", "known_error": "In our tests on 61 crystals, our DFT code and VASP agreed within 0.05 eV on a centre and 1 point on a share nine times in ten, but another choice of orbitals often changes a share by 10 to 60% of itself, and typically moves a centre by 0.1 eV, or by 0.3 for an early metal's d and 0.7 for a metal's p."}, "notes": ["Our DFT code projects the states on free atoms' orbitals, made orthogonal by Löwdin's method, and our own script averages over energy, so counts and shares are approximate.", "A shell's centre is the mean energy of the middle 80% of its filled states, over all its element's atoms, and its marks are the means around their 10% and 90% points. Its count includes its share of the bonds, so a formally empty shell has one too.", "What a shell has below the lowest energy that is counted, as in the 2s bands of N, O and F, is left out, so its count can be short.", "Energies are from the valence-band top, and states are counted down to −12 eV. A shell may have gaps between its marks, so its centre is a mean and needn't be a level. Weight in a distant band can pull a mark far out, and the centre too.", "The shares of the highest filled and the lowest empty state are means over any states that are degenerate with them. Those within 0.3 eV can differ, since a flatter band nearby can outweigh that state.", "The rest of the states lies in shells that aren't named, such as most elements' outer s, or in no orbital, as between the atoms. Most metals' empty p shells aren't projected on, so their neighbours' counts and shares take in part of that weight.", "These states are calculated without spin–orbit coupling, which would split Hf 5d.", "The remaining notes are on the crystal's structure and ground state.", "The gap in r²SCAN is typically 20 to 30% too narrow, by our tests."], "values": {"filled_shells": {"Hf 5d": {"electrons_per_atom": 1.6, "centre_eV": -3.17, "lower_mark_eV": -4.5, "upper_mark_eV": -1.0}, "Zr 4d": {"electrons_per_atom": 1.7, "centre_eV": -3.13, "lower_mark_eV": -4.5, "upper_mark_eV": -0.9}, "O 2p": {"electrons_per_atom": 4.9, "centre_eV": -2.15, "lower_mark_eV": -4.2, "upper_mark_eV": -0.4}}, "shares_within_0.3_eV_of_the_valence_band_top_percent": {"O 2p": 95, "Zr 4d": 2, "Hf 5d": 1, "the rest": 2}, "shares_within_0.3_eV_of_the_conduction_band_bottom_percent": {"Zr 4d": 79, "Hf 5d": 12, "O 2p": 6, "the rest": 2}, "shares_of_the_highest_filled_state_percent": {"O 2p": 98, "the rest": 1}, "shares_of_the_lowest_empty_state_percent": {"Zr 4d": 79, "Hf 5d": 20, "O 2p": 1}}, "structure": {"cell": {"a": 7.178, "c": 10.43}, "sites": [["Hf", "8b", 0, 0.2502, 0], ["Zr", "8b", 0, 0.2498, 0.499], ["O", "4a", 0, 0, 0.0969], ["O", "4a", 0, 0, 0.3484], ["O", "4a", 0, 0, 0.5986], ["O", "4a", 0, 0, 0.8471], ["O", "16c", 0.2482, 0.2511, 0.1512]], "relaxed_in": "r²SCAN", "starting_structure": "a calculated one from the Materials Project"}, "ground_state": {"method": "r²SCAN", "program": "our DFT code", "energy_above_hull_meV_per_atom": 37, "magnetic_order": "none"}, "notes_on_the_results": {"notes": ["The remaining notes are on the crystal's structure and ground state.", "The crystal's relaxation began in space group Cm with 24 atoms in the primitive cell, and ended within 0.03 Å of the higher symmetry of space group I4_1md."]}, "run_times": {"this_property": ["Our DFT code, r²SCAN single point with density of states (24 atoms, 5×5×5 k-mesh, 1,210-point k-mesh for the density of states): 4.6 min on 16 vCPUs (AMD EPYC)."]}}